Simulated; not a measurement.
{"formula": "PbAcO2I", "space_group": "P2_1/m", "property": "effective masses", "method": {"name": "r²SCAN+rVV10 without spin–orbit coupling or phonons, as the bare bands' conductivity masses, averaged over each edge's carriers at 300 K", "program": "The DFT code and BoltzTraP2 26.3.1", "known_error": "Without spin–orbit coupling, masses in compounds of Tl, Pb, Bi, Po or At can be far off, and in our tests on two lead chalcogenides were about four times the measured ones or more."}, "notes": ["A carrier's mass is the harmonic mean over directions.", "The distance to the next band is the least at one k-point, among the states within 0.1 eV of the edge.", "Spin–orbit coupling on its heavy atoms can change the masses markedly.", "Coordinates of k are in the reciprocal axes of the conventional cell.", "The remaining notes are on the crystal's structure and ground state.", "The gap in r²SCAN+rVV10 is typically 20 to 30% too narrow, by our tests.", "With spin–orbit coupling a gap in r²SCAN+rVV10 is usually too narrow, so it needn't be nearer the real one than the gap without."], "values": {"electron_mass_mₑ": 0.56, "electron_masses_by_direction_mₑ": {"at 10° from [101]": 0.37, "across that direction": 0.76}, "electron_density_of_states_mass_mₑ": 0.58, "effective_density_of_conduction_states_at_300_K_per_cm3": 1.1e+19, "conduction_bottom_at": "zone-boundary point k = (0, 0, 0.5)", "distance_to_the_next_conduction_band_eV": 0.66, "hole_mass_mₑ": 2.6, "hole_masses_by_direction_mₑ": {"at 2° from [10−1]": 1.3, "along b": 3.6, "at 2° from [101]": 9.7}, "hole_density_of_states_mass_mₑ": 3.4, "effective_density_of_valence_states_at_300_K_per_cm3": 1.6e+20, "valence_top_at": "zone-boundary point k = (0.5, 0, −0.5)", "distance_to_the_next_valence_band_eV": 0.32}, "structure": {"cell": {"a": 7.786, "b": 4.296, "c": 8.392, "beta": 106.35}, "sites": [["Pb", "2e", 0.1481, 0.25, 0.416], ["Ac", "2e", 0.1635, 0.25, 0.9164], ["O", "2e", 0.0061, 0.25, 0.6239], ["O", "2e", 0.9849, 0.25, 0.118], ["I", "2e", 0.5499, 0.25, 0.7825]], "relaxed_in": "r²SCAN+rVV10", "starting_structure": "a calculated one from the Alexandria database"}, "ground_state": {"method": "r²SCAN+rVV10", "program": "dft", "energy_above_hull_meV_per_atom": 47, "magnetic_order": "none"}, "run_times": {"this_property": ["r²SCAN+rVV10 single point with band energies, 6 runs (10 atoms, 36 k-points): from 13 s (bands at 63 k-points) to 33 s (bands at 320 k-points) on 16 vCPUs (Intel Xeon), summing to 2.6 min.", "BoltzTraP2, band interpolation and Boltzmann transport (10 atoms, 4 bands, 626 irreducible k-points): 22 s on 4 vCPUs (AMD EPYC).", "Together these used 44 vCPU-minutes."]}}